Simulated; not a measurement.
{"formula": "ZnIn2GeN4", "space_group": "I-42m", "property": "Pockels effect", "method": {"name": "r²SCAN perturbation theory for χ⁽²⁾, the Raman tensors, the Born charges and the vibrations at Γ, in a clamped cell at 0 K and at low optical frequency", "program": "The DFT code, with our own scripts for combining those by Veithen, Gonze and Ghosez's formula", "known_error": "In our tests on three crystals whose gaps in r²SCAN are under 1.5 eV, CdSe's r was 0.9 times the measured one, GaAs's 1.4 times, and CuCl's had the wrong sign."}, "notes": ["r is in Voigt's notation, with x, y and z along a, b and c. Symmetry gives the entries that aren't listed, and all change sign in the inverted crystal.", "Each largest value is over all polarisations of the light and directions of the field. The field's sense, which isn't given, is the one that makes r positive, and its parts' signs follow that.", "A field E changes the refractive index n by −n³rE/2.", "A direction in square brackets is a lattice vector's."], "values": {"largest_r_pm_per_V": 1.71, "largest_n3r_pm_per_V": 31.9, "largest_n3r_over_the_permittivity_along_the_field_pm_per_V": 2.69, "of_the_largest_r": {"light_polarised": "along [110]", "field": "along c", "electrons_part_pm_per_V": 0.48, "ions_part_pm_per_V": 1.23, "clamped_permittivity_along_the_field": 11.9, "vibrations_that_give_most": [{"frequency_cm-1": 455, "part_pm_per_V": 0.95, "kinetic_energy": "89% on N"}, {"frequency_cm-1": 639, "part_pm_per_V": 0.29, "kinetic_energy": "92% on N"}]}, "r_pm_per_V": {"r63": -1.71, "r41": -1.22}, "electrons_parts_pm_per_V": {"r63": -0.48, "r41": -0.49}, "ions_parts_pm_per_V": {"r63": -1.23, "r41": -0.73}, "refractive_indices_for_light_polarised": {"across c": 2.651, "along c": 2.645}}, "structure": {"cell": {"a": 4.774, "c": 9.396}, "sites": [["Zn", "2a", 0, 0, 0], ["In", "4d", 0, 0.5, 0.25], ["Ge", "2b", 0, 0, 0.5], ["N", "8i", 0.2318, 0.2318, 0.3896]], "relaxed_in": "r²SCAN", "starting_structure": "a calculated one from the Alexandria database"}, "ground_state": {"method": "r²SCAN", "program": "dft", "energy_above_hull_meV_per_atom": 47, "magnetic_order": "none"}, "notes_on_the_results": {"notes": ["The electrons' response keeps r²SCAN's own gap, which is about 0.8 eV on its k-mesh, though a mesh can miss the band edges. The cell is clamped, as above its acoustic resonances, so the part that a piezoelectric strain adds is left out.", "The product n³r is largest for about the same light and field as r.", "The ratio of n³r to the clamped permittivity along the field is largest for about the same light and field as r.", "The remaining notes are on the crystal's structure and ground state.", "At its size, the gap in r²SCAN is typically 20 to 40% too narrow, by our tests, and can be under half the real one."]}, "run_times": {"this_property": ["r²SCAN DFPT Raman tensors and χ⁽²⁾ with their ground state (8 atoms, 5×5×5 k-mesh, 9×9×9 k-mesh for the density and further k-points of its own for the field's response): 1.9 min on 16 vCPUs (AMD EPYC).", "r²SCAN DFPT Γ-point phonons, permittivity and Born charges with their ground state (8 atoms, 400 k-points, further k-points of its own for the field's response): 23 s on 16 vCPUs (AMD EPYC).", "Together these used 37 vCPU-minutes."]}}